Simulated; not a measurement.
{"formula": "LaTa3O9", "space_group": "C2/m", "property": "point defect", "of": {"defect": "La vacancy"}, "method": {"name": "HSE06 supercell at one k-point, with the atoms held where r²SCAN left them after a search in PBEsol, and corrected for its size", "program": "VASP 6.6.1, with our DFT code for the band gap and the permittivities, and pydefect 0.10.1 for the correction"}, "notes": ["Charges from +1 to −3 were calculated, in a supercell of 78 atoms whose images lie 9.7 Å apart. There, at one mean-value k-point, away from Γ, VASP relaxed 49 defect structures with PBEsol, and then, with r²SCAN, the best at each charge that the defect held. A relaxation stops, often at its first step in the second functional, once it is predicted to gain under 4 meV more in the first or 8 meV in the second, and that gain is counted. One that runs out of steps may have up to 50 meV left. The size correction (after Kumagai and Oba) uses a static permittivity of 58 to 131 by axis.", "At a charge of −1 or above, the vacancy's holes can bond the anions around it in many ways. So further starting structures brought those anions together, or moved one towards the empty site. The most promising new structures, if any, were also relaxed in r²SCAN, and count where it finds them clearly lower. A still lower one isn't ruled out.", "Only the nearest neighbours are listed, so longer bonds may be left out.", "In such a compound of Ta, HSE06's gap may be too wide as well as too narrow, and the levels' depths err with it.", "The remaining notes are on the crystal's structure and ground state.", "The gap in r²SCAN is typically 20 to 30% too narrow, by our tests."], "caution": "Some of these results are doubtful; see the notes after them.", "values": {"host_band_gap_eV": 3.79, "stable_charges": null, "transition_levels": [{"charges": "+1/-3", "above_valence_band_eV": null, "below_conduction_band_eV": null}]}, "structure": {"cell": {"a": 16.651, "b": 5.541, "c": 9.689, "beta": 125.02}, "sites": [["La", "4i", 0.1681, 0, 0.0008], ["Ta", "4i", 0.0846, 0, 0.2518], ["Ta", "4i", 0.2473, 0, 0.734], ["Ta", "4i", 0.424, 0, 0.26], ["O", "2a", 0, 0, 0], ["O", "2d", 0, 0.5, 0.5], ["O", "4i", 0.1656, 0, 0.4963], ["O", "4i", 0.3248, 0, 0.0004], ["O", "8j", 0.0091, 0.2406, 0.7673], ["O", "8j", 0.165, 0.2412, 0.233], ["O", "8j", 0.1734, 0.2495, 0.7703]], "relaxed_in": "r²SCAN", "starting_structure": "a calculated one from the Materials Project"}, "ground_state": {"method": "r²SCAN", "program": "our DFT code", "energy_above_hull_meV_per_atom": 16, "magnetic_order": "none"}, "notes_on_the_results": {"notes": ["VASP then ran HSE06 on five of the defect's structures and on the perfect cell, with the atoms held. Those are the states that were stable in r²SCAN or might become so, and the hybrid hasn't tested any other charge. The valence-band top is the perfect cell's highest level, moved by r²SCAN's step from its k-point to the true top, and the gap of 3.8 eV is HSE06's by our DFT code. These values leave out spin–orbit coupling, which narrows the ground state's gap by 0.05 eV.", "The study in r²SCAN has these doubts. The closed shell at a charge of −1 came out unstable beside a stable open one, from whose structure it wasn't started. So a lower form or spin of it may have been missed, and its energy and levels aren't settled. With the Fermi level at the valence-band top, Ta on La's site and a distant vacancy of Ta together cost 1.4 eV less, so there this vacancy may turn into such a pair. The hybrid ran only on its structures, so a level beside a charge of −1 isn't settled here either.", "As the Fermi level rises through the gap, the defect's charge seems to go from +1 to −3. (+1/−3) isn't settled, and came out 0.83 eV above the valence-band top and 2.96 eV below the conduction-band bottom. It takes more than one electron at once (negative U), and there the charge 0 lies 0.25 eV higher, −1 lies 0.17 eV higher and −2 lies 0.06 eV higher.", "Counting from the valence-band top, the study from r²SCAN's energies, in the same gap, has (+1/−2) at 0.71 eV; (−2/−3) at 0.85 eV. Not all of that study's levels are settled.", "At a charge of −3, its 12 nearest O (at first 2.61 to 2.79 Å away) move about 0.15 Å outwards. At a charge of +1, one O atom nearby moves 1.3 Å towards the site, and then has 1 O at 1.50 Å, while one other O atom moves 1.3 Å towards the site, and 4 atoms have between them formed 2 O–O bonds of 1.50 Å.", "At a charge of −2, HSE06 leaves a force of 1.2 eV/Å, net of any in the perfect cell, on an atom of a localised state that misses being stable by 0.06 eV, so that state might gain up to some tenths of an eV by relaxing.", "The remaining notes are on the crystal's structure and ground state.", "The crystal lies 16 meV per atom above another structure of this formula, one built by analogy with a form of PrTa₃O₉, in space group P2_1/m.", "Another structure of this formula, a measured one (COD 1540895) in space group Pnma, lies 12 meV per atom below the crystal."], "on_the_method": {"known_error": "This sort of defect wasn't checked systematically, but donors' levels deeper than 0.1 eV were 0.3 eV from measured ones on average, and anion vacancies' 0.5 eV."}}, "run_times": {"this_property": ["Our DFT code, r²SCAN single point (26 atoms, 36 k-points): 16 s on 4 vCPUs (AMD EPYC).", "Our DFT code, HSE06 single point with band energies (26 atoms, 36 k-points, bands at 4 k-points): 4.8 min on 16 vCPUs (AMD EPYC).", "Our DFT code, r²SCAN single point with band energies (26 atoms, 72 k-points, bands at 4 k-points): 10 s on 16 vCPUs (AMD EPYC).", "Our DFT code, r²SCAN DFPT Γ-point phonons, permittivity and Born charges with their ground state (26 atoms, 36 k-points, further k-points of its own for the field's response): 1.9 min on 16 vCPUs (AMD EPYC).", "Our DFT code, r²SCAN DFPT Γ-point phonons with their ground state (26 atoms, 108 k-points): 2.4 min on 16 vCPUs (AMD EPYC).", "pydefect, finite-size charge corrections, 54 runs: 2 to 4 s each on 4 vCPUs, summing to 2.5 min.", "Its runs, timed or not, include those on the perfect crystal, and the semilocal search for the defect's structures."]}}